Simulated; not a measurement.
{"formula": "CaAu5Al2", "space_group": "Immm", "property": "plasma frequency and Fermi velocity", "method": {"name": "r²SCAN", "program": "The DFT code and BoltzTraP2 26.3.1", "known_error": "In our tests on 28 metals, its plasma frequencies missed the measured ones by 13% in the median and were mostly too high, most of all in the magnets Fe and FeSn, at 1.7 and 2.6 times the measured."}, "notes": ["BoltzTraP2 interpolated the bands from 1513 irreducible k-points. The sums over the Fermi surface are at 300 K, without spin–orbit coupling. The plasma frequency is Drude's, unscreened. All electrons are taken to have one mean free path λ, which isn't calculated. Correlations that make electrons heavier are left out."], "structure": {"cell": {"a": 4.111, "b": 6.901, "c": 11.083}, "sites": [["Ca", "2a", 0, 0, 0], ["Au", "2d", 0.5, 0, 0.5], ["Au", "8l", 0, 0.211, 0.3642], ["Al", "4j", 0.5, 0, 0.2665]], "relaxed_in": "r²SCAN", "starting_structure": "a calculated one from the Alexandria database"}, "values": {"plasma_frequency_eV": 5.78, "rms_fermi_velocity_1e5_m_per_s": 9.03, "resistivity_times_mean_free_path_1e-16_ohm_m2": 13.6, "lowest_plasma_frequency_eV": 5.39, "highest_plasma_frequency_eV": 6.26, "resistivity_times_mean_free_path_along_best_axis_1e-16_ohm_m2": 11.5, "resistivity_times_mean_free_path_along_worst_axis_1e-16_ohm_m2": 16.2}, "ground_state": {"method": "r²SCAN", "program": "dft", "energy_above_hull_meV_per_atom": 86, "magnetic_order": "none"}, "notes_on_the_results": {"notes": ["The plasma frequency is 6.26 eV along b, 5.66 along a and 5.39 along c, with a root mean square of 5.78. On their own k-mesh, these sums have 0.31 states per eV and atom at the Fermi level.", "The resistivity times λ is 11.5 × 10⁻¹⁶ Ω m² along b, 13.9 along a and 16.2 along c, with a harmonic mean of 13.6."]}, "run_times": {"this_property": ["r²SCAN single point with band energies (8 atoms, 300 k-points, bands at 98 k-points): 36 s on 4 vCPUs (AMD EPYC).", "r²SCAN single point with band energies, 7 runs (8 atoms, 300 k-points): from 7 s (bands at 221 k-points) to 26 s (bands at 757 k-points) on 16 vCPUs, summing to 99 s.", "BoltzTraP2, band interpolation and Boltzmann transport, 4 runs (8 atoms, 6 bands): from 17 s (537 irreducible k-points) to 43 s (221 irreducible k-points) on 4 vCPUs, summing to 1.8 min.", "Together these used 36 vCPU-minutes."]}}